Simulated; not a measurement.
{"material": "amorphous SiO₂/largely crystalline HfO₂ with an oxide layer of 75% Al and 25% Gd", "family": "dipole layers between amorphous silica and largely crystalline hafnia", "design": {"dopant": "Al", "codopant": "Gd", "share": 25}, "added_cations_1e14_per_cm2": {"Al": 5.44, "Gd": 1.81}, "method": "Learned potentials made this structure. NEP89 quenched the two films, and PET-MAD relaxed them, and then, with every mass set to 25 u, melted the middle of the stack at 5000 K, held it at 3200 K for 4.5 ps, cooled it to 1400 K in 9 ps and then to 100 K, and relaxed it. r²SCAN in VASP at 420 eV (PAW, Γ point, dipole correction) then relaxed it for up to 12 steps, towards 0.12 eV/Å. Atoms tagged 0 stayed where the potentials put them, and those tagged 2 moved as one body. A threshold shift is the vacuum step of a blank, which is the same stack with a layer of HfO₂, less this stack's. The learned potential is poor for open 4f shells, so it melted Y in place of Gd, and only the DFT relaxation tells the two apart. There Gd is trivalent, with its 4f electrons held in the core, so their levels are left out of the gap. Our DFT code has no PAW file of Eu, Gd or Yb with 4f in the core, so VASP calculated these cells. The undoped ones are our DFT code's.", "check_against_measurements": "This method missed its check: for six elements, differences between mean shifts were 0.32 V off, where 0.25 was allowed and predicting no change gives 0.44. That supports a large change's direction, and not its size. The other quantities are unchecked. Measured with Al alone, in other stacks: +40 mV for each 10¹⁴/cm² (Suarez-Segovia et al., IEEE Electron Device Letters), and +0.12 V for 0.56 nm of its oxide (Zheng et al., IEEE Transactions on Electron Devices, 2022). Measured with Gd alone, in other stacks: about −0.35 V from a cap of unknown dose, though +0.11 V without the gate's silicon overlayer (Caraveo-Frescas et al., Applied Physics Letters, 2012).", "limits": "There is no silicon channel, gate metal or fixed charge, and the layer was put at the interface by hand. The potentials have no explicit long-range electrostatics. PET-MAD's energies favour large dipoles more than r²SCAN's do, so it probably exaggerates differences between layers. The slab's free faces can set its gap. The melt's height is fixed by an assumed volume for each oxide, which the added thickness mostly repeats.", "note": "This is one small glass. Its step scatters from glass to glass by 0.6 to 1.2 V, depending on the layer, so only the mean of many is a prediction. A state's shares are of its weight inside VASP's PAW spheres, and another division would give other shares.", "zero_of_the_shifts": "The blank only adds HfO₂ to HfO₂, which should shift nothing, yet its vacuum step lies 0.26 ± 0.05 V from that of the stack with no layer, for an unknown cause. So the zero of these shifts is unsure by about that much, and those from the blank were mostly more negative than the measured ones. This layer's mean shift is negative from the blank and positive from the stack with no layer, so the calculation doesn't show which way it moves a threshold.", "threshold_shift_of_all_cells_V": {"mean": -0.094, "standard_error": 0.076, "cells": 127, "mean_from_the_stack_with_no_layer": 0.171}, "r2SCAN": {"vacuum_step_hafnia_less_silica_eV": -1.45, "slab_gap_eV": 3.901, "highest_filled_state_shares": {"O": 0.95, "Si": 0.01, "Hf": 0.01, "Al": 0.0, "Gd": 0.03}, "lowest_empty_state_shares": {"O": 0.14, "Si": 0.0, "Hf": 0.85, "Al": 0.01, "Gd": 0.0}, "threshold_shift_V": 0.996, "largest_force_left_eV_per_angstrom": 0.125, "dopants": {"Al": {"effective_coordination_number": 4.2, "oxygen_bond_angstrom": 1.796, "share_of_its_oxygens_on_Si": 0.73, "share_of_its_oxygens_on_Hf": 0.5}, "Gd": {"effective_coordination_number": 5.24, "oxygen_bond_angstrom": 2.296, "share_of_its_oxygens_on_Si": 0.42, "share_of_its_oxygens_on_Hf": 0.83}}, "Si_O_Si_bridges": 37, "oxygens_on_one_Si": 22, "O_O_bonds": 0}, "structure_from_the_learned_potentials": {"cell_angstrom": [10.5, 10.5, 29.0], "elements": "O O Si Si Si O O O Si O O Si O O Si O Si O Si Si O O O O O Si O Si O O O O Si O Si Si O O Si O O O O Si O O O O O O Si O O Si O O O O O O Si O Si O Si Si O O O Si Si O O O O O O O Hf O O Hf O Hf O Hf Hf O Hf O Hf Hf O O Hf O O O Hf O O O O O O Hf O O Hf O O Hf O O Hf O Hf O Hf O Hf Hf Hf O Hf O Hf O O O Hf O O O O O O O O O Hf O O Hf O O Al O O Al Al O O O O Al O O O O Gd Al Al Gd", "tags": "11100011100110011011101000011110000000100010011110101111001111101011100022111121112122111221121122212221122111211111211112212211121212112211111211111111111111111111", "positions_angstrom": [[5.222, 9.15, 10.899], [9.297, 1.132, 10.513], [0.739, 6.292, 11.066], [5.177, 0.056, 7.013], [10.236, 8.836, 7.399], [8.065, 0.122, 8.712], [4.499, 2.827, 17.061], [1.751, 10.178, 10.753], [7.104, 9.25, 15.137], [1.141, 4.42, 7.793], [4.697, 5.555, 5.833], [1.532, 3.286, 11.929], [6.0, 10.244, 14.609], [2.021, 5.082, 5.428], [1.091, 3.98, 6.226], [1.437, 7.62, 11.798], [7.368, 6.934, 13.394], [6.965, 6.523, 6.976], [9.158, 10.174, 9.778], [4.84, 5.108, 9.621], [1.196, 6.434, 9.52], [5.476, 10.496, 8.576], [7.957, 6.997, 9.28], [4.266, 1.364, 6.614], [8.49, 2.088, 6.984], [3.159, 6.142, 5.958], [2.283, 10.496, 5.643], [5.332, 0.122, 10.177], [0.386, 2.678, 12.901], [1.682, 2.33, 10.571], [4.866, 6.738, 9.92], [9.384, 10.019, 6.603], [2.674, 8.983, 6.156], [4.204, 9.258, 6.734], [2.622, 1.268, 6.626], [8.585, 3.684, 6.64], [8.774, 4.814, 7.82], [2.877, 6.382, 7.546], [2.364, 1.009, 9.906], [6.706, 0.15, 6.407], [2.934, 7.616, 5.275], [1.292, 8.655, 6.988], [0.267, 9.688, 12.993], [8.154, 0.487, 7.134], [1.854, 2.555, 6.048], [8.66, 9.199, 11.024], [3.254, 4.713, 9.466], [7.386, 9.946, 19.353], [3.002, 3.417, 12.572], [9.471, 7.399, 7.206], [6.013, 3.021, 17.563], [7.084, 4.106, 6.049], [4.305, 7.176, 12.561], [7.995, 1.551, 11.46], [6.59, 0.886, 10.916], [5.413, 3.522, 13.632], [10.009, 3.853, 5.794], [5.543, 4.683, 8.196], [8.597, 9.56, 14.59], [9.673, 6.273, 11.149], [5.157, 7.566, 11.265], [3.529, 5.095, 14.669], [1.626, 9.232, 12.107], [2.164, 1.002, 8.186], [3.82, 3.558, 13.972], [2.068, 5.464, 8.609], [7.79, 3.074, 11.864], [3.944, 0.963, 10.33], [6.987, 4.132, 16.837], [8.352, 6.4, 7.839], [6.032, 5.204, 6.723], [10.206, 9.215, 8.98], [9.386, 3.321, 22.081], [1.88, 10.182, 21.462], [10.384, 8.658, 19.575], [6.72, 7.696, 14.649], [6.716, 7.102, 11.818], [1.231, 4.862, 11.62], [3.323, 8.582, 21.91], [10.205, 1.058, 15.334], [7.242, 9.338, 16.79], [3.14, 7.116, 14.198], [9.965, 8.665, 23.725], [5.973, 3.738, 20.913], [1.911, 1.587, 23.387], [3.092, 1.545, 21.724], [8.853, 8.656, 18.203], [4.98, 5.686, 20.872], [3.3, 1.408, 18.263], [4.14, 3.364, 21.877], [8.698, 1.402, 21.876], [0.568, 0.071, 19.761], [10.136, 5.088, 20.038], [6.822, 4.738, 22.621], [5.913, 10.422, 20.808], [1.344, 4.974, 16.359], [9.777, 7.015, 21.84], [7.224, 7.728, 23.652], [5.948, 6.602, 22.7], [2.008, 2.962, 17.976], [9.891, 10.157, 21.586], [1.516, 3.537, 21.587], [1.992, 8.633, 23.541], [6.815, 1.928, 21.197], [1.177, 7.53, 14.743], [0.637, 6.908, 23.3], [1.734, 6.797, 21.602], [2.053, 1.702, 20.012], [5.698, 7.18, 19.533], [2.112, 9.982, 16.022], [1.904, 5.012, 23.61], [0.454, 9.593, 15.18], [6.928, 1.596, 17.51], [5.656, 3.666, 18.993], [8.603, 5.185, 18.393], [3.886, 8.04, 15.714], [8.731, 5.225, 21.842], [2.264, 5.081, 19.633], [0.802, 3.396, 19.568], [2.931, 8.064, 19.956], [1.128, 6.868, 19.582], [3.034, 5.158, 21.901], [0.523, 3.37, 23.281], [7.468, 7.018, 18.517], [8.394, 8.525, 22.247], [9.907, 1.405, 23.569], [3.396, 8.606, 17.706], [1.839, 7.245, 17.688], [9.948, 6.67, 18.222], [7.39, 10.318, 22.245], [0.28, 6.525, 16.284], [9.927, 5.196, 23.622], [10.014, 1.777, 20.239], [5.408, 8.373, 21.463], [4.601, 1.197, 19.815], [7.699, 4.579, 20.118], [3.953, 6.748, 22.962], [4.319, 0.006, 22.148], [7.411, 6.973, 21.213], [9.964, 8.54, 16.546], [9.042, 1.78, 16.925], [5.164, 9.079, 18.924], [9.613, 3.341, 17.995], [0.699, 10.255, 23.175], [8.709, 7.694, 12.94], [8.938, 5.611, 16.138], [7.881, 4.508, 15.286], [7.366, 5.307, 13.672], [4.516, 0.069, 17.127], [6.415, 4.033, 12.336], [8.986, 9.52, 12.846], [4.468, 6.667, 18.094], [2.779, 9.333, 13.246], [8.572, 0.857, 12.86], [3.413, 2.22, 14.769], [8.392, 7.366, 10.898], [8.615, 2.937, 15.027], [9.697, 0.253, 18.027], [2.206, 10.195, 18.53], [5.578, 4.468, 10.892], [3.893, 0.143, 14.848], [9.638, 2.0, 13.889], [6.175, 10.287, 17.877], [3.176, 4.829, 17.349]]}, "structure_after_r2SCAN": {"cell_angstrom": [10.5, 10.5, 29.0], "elements": "O O Si Si Si O O O Si O O Si O O Si O Si O Si Si O O O O O Si O Si O O O O Si O Si Si O O Si O O O O Si O O O O O O Si O O Si O O O O O O Si O Si O Si Si O O O Si Si O O O O O O O Hf O O Hf O Hf O Hf Hf O Hf O Hf Hf O O Hf O O O Hf O O O O O O Hf O O Hf O O Hf O O Hf O Hf O Hf O Hf Hf Hf O Hf O Hf O O O Hf O O O O O O O O O Hf O O Hf O O Al O O Al Al O O O O Al O O O O Gd Al Al Gd", "tags": "11100011100110011011101000011110000000100010011110101111001111101011100022111121112122111221121122212221122111211111211112212211121212112211111211111111111111111111", "positions_angstrom": [[5.202, 9.148, 10.868], [9.309, 1.133, 10.48], [0.676, 6.258, 11.005], [5.177, 0.056, 7.013], [10.236, 8.836, 7.399], [8.065, 0.122, 8.712], [4.448, 2.701, 16.793], [1.725, 10.151, 10.667], [7.05, 9.197, 14.972], [1.141, 4.42, 7.793], [4.697, 5.555, 5.833], [1.519, 3.271, 11.831], [5.97, 10.172, 14.365], [2.021, 5.082, 5.428], [1.091, 3.98, 6.226], [1.374, 7.586, 11.72], [7.338, 6.888, 13.287], [6.965, 6.523, 6.976], [9.16, 10.174, 9.761], [4.82, 5.113, 9.594], [1.161, 6.436, 9.475], [5.476, 10.496, 8.576], [7.93, 7.021, 9.253], [4.266, 1.364, 6.614], [8.49, 2.088, 6.984], [3.159, 6.142, 5.958], [2.283, 10.496, 5.643], [5.314, 0.122, 10.166], [0.398, 2.648, 12.818], [1.644, 2.313, 10.489], [4.849, 6.748, 9.829], [9.384, 10.019, 6.603], [2.674, 8.983, 6.156], [4.204, 9.258, 6.734], [2.622, 1.268, 6.626], [8.585, 3.684, 6.64], [8.774, 4.814, 7.82], [2.877, 6.382, 7.546], [2.353, 0.995, 9.871], [6.706, 0.15, 6.407], [2.934, 7.616, 5.275], [1.292, 8.655, 6.988], [0.235, 9.671, 12.874], [8.154, 0.487, 7.134], [1.854, 2.555, 6.048], [8.623, 9.191, 10.975], [3.235, 4.708, 9.47], [7.317, 9.841, 19.143], [3.022, 3.419, 12.393], [9.471, 7.399, 7.206], [5.934, 2.935, 17.341], [7.084, 4.106, 6.049], [4.26, 7.122, 12.44], [7.985, 1.546, 11.405], [6.575, 0.88, 10.891], [5.396, 3.467, 13.555], [10.009, 3.853, 5.794], [5.543, 4.683, 8.196], [8.554, 9.521, 14.47], [9.614, 6.221, 11.08], [5.135, 7.56, 11.18], [3.485, 5.061, 14.507], [1.581, 9.194, 11.995], [2.164, 1.002, 8.186], [3.784, 3.535, 13.822], [2.068, 5.464, 8.609], [7.782, 3.07, 11.792], [3.922, 0.949, 10.343], [6.923, 4.057, 16.645], [8.352, 6.4, 7.839], [6.032, 5.204, 6.723], [10.206, 9.215, 8.98], [9.297, 3.237, 21.786], [1.792, 10.098, 21.167], [10.321, 8.569, 19.315], [6.688, 7.625, 14.548], [6.681, 7.106, 11.736], [1.184, 4.843, 11.564], [3.234, 8.498, 21.616], [10.189, 1.001, 15.198], [7.173, 9.291, 16.609], [3.066, 7.077, 14.024], [9.876, 8.582, 23.431], [5.888, 3.655, 20.65], [1.822, 1.503, 23.092], [3.003, 1.461, 21.429], [8.769, 8.558, 17.986], [4.9, 5.606, 20.604], [3.21, 1.319, 17.991], [4.051, 3.28, 21.582], [8.609, 1.319, 21.582], [0.489, -0.017, 19.489], [10.042, 4.996, 19.778], [6.733, 4.654, 22.327], [5.826, 10.346, 20.559], [1.242, 4.904, 16.079], [9.688, 6.932, 21.545], [7.135, 7.644, 23.357], [5.859, 6.518, 22.406], [1.93, 2.87, 17.702], [9.802, 10.073, 21.291], [1.427, 3.454, 21.293], [1.903, 8.549, 23.246], [6.732, 1.852, 20.909], [1.113, 7.502, 14.558], [0.548, 6.824, 23.006], [1.646, 6.713, 21.307], [1.979, 1.63, 19.727], [5.628, 7.103, 19.268], [2.08, 9.92, 15.833], [1.815, 4.929, 23.315], [0.405, 9.532, 15.044], [6.86, 1.519, 17.324], [5.512, 3.602, 18.743], [8.531, 5.106, 18.143], [3.833, 7.976, 15.51], [8.642, 5.141, 21.547], [2.162, 5.0, 19.35], [0.725, 3.318, 19.291], [2.854, 7.985, 19.686], [1.049, 6.781, 19.309], [2.946, 5.074, 21.607], [0.434, 3.286, 22.987], [7.396, 6.929, 18.254], [8.305, 8.441, 21.952], [9.818, 1.321, 23.274], [3.326, 8.53, 17.477], [1.765, 7.171, 17.43], [9.878, 6.578, 17.981], [7.302, 10.234, 21.95], [0.205, 6.461, 16.058], [9.838, 5.112, 23.327], [9.961, 1.695, 19.978], [5.319, 8.289, 21.169], [4.531, 1.104, 19.524], [7.598, 4.49, 19.832], [3.864, 6.665, 22.667], [4.23, -0.078, 21.854], [7.323, 6.893, 20.93], [9.897, 8.463, 16.356], [8.969, 1.699, 16.73], [5.096, 8.993, 18.669], [9.55, 3.26, 17.762], [0.61, 10.171, 22.88], [8.684, 7.653, 12.852], [8.86, 5.548, 15.918], [7.812, 4.423, 15.108], [7.314, 5.255, 13.518], [4.455, -0.014, 16.895], [6.405, 4.015, 12.272], [8.956, 9.503, 12.754], [4.394, 6.602, 17.852], [2.761, 9.266, 13.093], [8.562, 0.838, 12.789], [3.287, 2.213, 14.59], [8.365, 7.359, 10.864], [8.56, 2.86, 14.874], [9.608, 0.169, 17.811], [2.138, 10.11, 18.297], [5.561, 4.488, 10.863], [3.854, 0.132, 14.622], [9.646, 1.963, 13.776], [6.093, 10.224, 17.671], [3.117, 4.741, 17.057]]}, "run_times": ["melt and quench of 2 cells with the learned potential PET-MAD, 64 runs (164 atoms): 2,095 to 5,584 s each on 4 vCPUs (AMD EPYC, Intel Xeon).", "r²SCAN relaxation in VASP, 128 runs (164 atoms): 663 to 18,390 s each on 16 vCPUs (AMD EPYC, Intel Xeon).", "HSE06 single point in VASP, 4 runs (164 atoms): 1,049 to 1,639 s each on 16 vCPUs (AMD EPYC, Intel Xeon)."]}